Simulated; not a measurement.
{"formula": "C13H14N6O3", "space_group": "P-1", "property": "spin–orbit splittings at the band edges", "method": {"name": "r²SCAN with spin–orbit coupling", "program": "dft", "known_error": "In our tests on 11 semiconductors with no atom heavier than tellurium, r²SCAN's split-off energies were typically 5% under the measured ones (in Carrier and Wei, arXiv:cond-mat/0403409), while its gaps are usually too narrow, and its spin splittings have had only one test against measurement (Sakano et al., arXiv:1205.3005)."}, "notes": ["The bands, and so the gap, were made self-consistent with spin–orbit coupling, with no atom moved.", "The crystal has an inversion, which with time reversal keeps every level twofold, so no band's spins are split.", "Coordinates of k are in the reciprocal axes of the conventional cell.", "The remaining notes are on the crystal's structure and ground state.", "In a crystal of molecules, the gap in r²SCAN+rVV10 was typically 35 to 45% narrower than by G₀W₀ in our tests."], "structure": {"cell": {"a": 8.251, "b": 9.223, "c": 10.498, "alpha": 104.24, "beta": 91.92, "gamma": 110.88}, "sites": [["C", "2i", 0.0038, 0.2417, 0.4032], ["C", "2i", 0.1765, 0.217, 0.3734], ["C", "2i", 0.2001, 0.4918, 0.264], ["C", "2i", 0.2119, 0.6213, 0.2154], ["C", "2i", 0.2103, 0.2144, 0.2273], ["C", "2i", 0.2228, 0.357, 0.1828], ["C", "2i", 0.2457, 0.6182, 0.0861], ["C", "2i", 0.2577, 0.3551, 0.0528], ["C", "2i", 0.2692, 0.485, 0.0048], ["C", "2i", 0.2812, 0.6831, 0.7223], ["C", "2i", 0.2961, 0.8485, 0.7127], ["C", "2i", 0.3815, 0.9786, 0.8413], ["C", "2i", 0.3863, 0.8946, 0.5972], ["H", "2i", 0.1749, 0.499, 0.3655], ["H", "2i", 0.1948, 0.7247, 0.2794], ["H", "2i", 0.2091, 0.6534, 0.8037], ["H", "2i", 0.2143, 0.5895, 0.6309], ["H", "2i", 0.2533, 0.7199, 0.0489], ["H", "2i", 0.2739, 0.2499, 0.9906], ["H", "2i", 0.2953, 0.4813, 0.904], ["H", "2i", 0.305, 0.955, 0.9219], ["H", "2i", 0.3368, 0.7978, 0.5053], ["H", "2i", 0.3706, 1.0024, 0.583], ["H", "2i", 0.3937, 0.0967, 0.8303], ["H", "2i", 0.4125, 0.6841, 0.7418], ["H", "2i", 0.5121, 0.9812, 0.8662], ["H", "2i", 0.526, 0.9227, 0.621], ["O", "2i", 0.0132, 0.6765, 0.4931], ["O", "2i", 0.1141, 0.8477, 0.7012], ["O", "2i", 0.2261, 0.0954, 0.1575], ["N", "2i", 0.0485, 0.1772, 0.7426], ["N", "2i", 0.0486, 0.9418, 0.3214], ["N", "2i", 0.1582, 0.0625, 0.4004], ["N", "2i", 0.3297, 0.3439, 0.4557], ["N", "2i", 0.352, 0.3412, 0.5719], ["N", "2i", 0.3943, 0.3538, 0.6788]], "relaxed_in": "r²SCAN+rVV10", "starting_structure": "a measured one from the Crystallography Open Database"}, "values": {"r²SCAN_gap_without_the_coupling_eV": 3.25, "r²SCAN_gap_with_the_coupling_eV": 3.25, "valence_top_at": "near k = (0.38, 0.25, −0.5)", "conduction_bottom_at": "zone-boundary point k = (0, 0.5, 0)", "valence_spin_splitting_meV": 0, "valence_spin_splitting_coefficient_α_eV_Å": 0, "conduction_spin_splitting_meV": 0, "conduction_spin_splitting_coefficient_α_eV_Å": 0}, "ground_state": {"method": "r²SCAN+rVV10", "program": "dft", "energy_above_hull_meV_per_atom": 344, "magnetic_order": "none"}, "notes_on_the_results": {"notes": ["Without the coupling, neither edge is a threefold level that lies clear of the other bands, so no split-off energy is given.", "The remaining notes are on the crystal's structure and ground state.", "Its volume ends 6% smaller than in the measured structure from which it began. The calculation leaves out thermal and zero-point expansion."]}, "run_times": {"this_property": ["r²SCAN single point, 2 runs (72 atoms): 13 s (18 k-points) and 46 s (60 k-points) on 16 vCPUs (Intel Xeon).", "r²SCAN single point with band energies, 3 runs (72 atoms, 18 k-points): from 28 s (bands at 37 k-points) to 74 s (bands at 69 k-points) on 16 vCPUs (Intel Xeon), summing to 2.2 min.", "r²SCAN+SOC single point with band energies (72 atoms, 18 k-points, with a search for the band edges over many further k-points): 40 s on 16 vCPUs (Intel Xeon).", "Together these used 62 vCPU-minutes."]}}